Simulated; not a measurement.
{"formula": "Cs2AcBiSe4", "space_group": "P2/m", "property": "orbital make-up of the electronic states", "method": {"name": "r²SCAN+rVV10, with Löwdin's projections of the states", "program": "our DFT code", "known_error": "In our tests on 61 crystals, our DFT code and VASP agreed within 0.05 eV on a centre and 1 point on a share nine times in ten, but another choice of orbitals often changes a share by 10 to 60% of itself, and typically moves a centre by 0.1 eV, or by 0.3 for an early metal's d and 0.7 for a metal's p."}, "notes": ["Our DFT code projects the states on free atoms' orbitals, made orthogonal by Löwdin's method, and our own script averages over energy, so counts and shares are approximate.", "A shell's centre is the mean energy of the middle 80% of its filled states, over all its element's atoms, and its marks are the means around their 10% and 90% points. Its count includes its share of the bonds, so a formally empty shell has one too.", "Energies are from the valence-band top, and states are counted down to −12 eV, or −17 for Cs 5p, Bi 6s, Bi 6p, Ac 6d and Se 4p. A shell may have gaps between its marks, so its centre is a mean and needn't be a level. Weight in a distant band can pull a mark far out, and the centre too.", "The shares of the highest filled and the lowest empty state are means over any states that are degenerate with them. Those within 0.3 eV can differ, since a flatter band nearby can outweigh that state.", "The rest of the states lies in shells that aren't named, such as most elements' outer s, or in no orbital, as between the atoms. Most metals' empty p shells aren't projected on, so their neighbours' counts and shares take in part of that weight.", "The empty d shell of Cs isn't projected on, so the other atoms' shares take in part of that weight.", "The d shell of Ac is wide enough to take in part of the neighbours' states, so its weight in the filled states can be too high.", "The f shell of Ac is empty in the free atom, so its count is mixed in from other states, and its weight in the filled states depends much on the projection.", "r²SCAN puts the empty f levels of Ac too low, so their share of the lowest empty states can be too high.", "These states are calculated without spin–orbit coupling, which would split Bi 6p, Cs 5p and Se 4p.", "The remaining notes are on the crystal's structure and ground state.", "Without spin–orbit coupling, the gap in r²SCAN+rVV10 of a compound of Pb, Bi or Po can be far wider than the real one, as it is in PbTe and Bi₂Te₃.", "With spin–orbit coupling a gap in r²SCAN+rVV10 is usually too narrow, so it needn't be nearer the real one than the gap without."], "structure": {"cell": {"a": 7.698, "b": 4.462, "c": 8.745, "beta": 107.14}, "sites": [["Cs", "1a", 0, 0, 0], ["Cs", "1e", 0.5, 0.5, 0], ["Bi", "1f", 0, 0.5, 0.5], ["Ac", "1g", 0.5, 0, 0.5], ["Se", "2m", 0.2212, 0, 0.6947], ["Se", "2n", 0.2563, 0.5, 0.3011]], "relaxed_in": "r²SCAN+rVV10", "starting_structure": "a calculated one from the Alexandria database"}, "values": {"filled_shells": {"Cs 5p": {"electrons_per_atom": 6.0, "centre_eV": -8.01, "lower_mark_eV": -8.4, "upper_mark_eV": -7.7}, "Bi 6s": {"electrons_per_atom": 2.0, "centre_eV": -9.66, "lower_mark_eV": -12.3, "upper_mark_eV": -3.4}, "Bi 6p": {"electrons_per_atom": 2.2, "centre_eV": null, "lower_mark_eV": null, "upper_mark_eV": -1.9}, "Ac 6d": {"electrons_per_atom": 1.8, "centre_eV": null, "lower_mark_eV": null, "upper_mark_eV": -0.6}, "Ac 5f": {"electrons_per_atom": 0.5, "centre_eV": -2.33, "lower_mark_eV": -10.9, "upper_mark_eV": -0.3}, "Se 4p": {"electrons_per_atom": 4.8, "centre_eV": -1.14, "lower_mark_eV": -2.9, "upper_mark_eV": -0.3}}, "shares_within_0.3_eV_of_the_valence_band_top_percent": {"Se 4p": 82, "Bi 6s": 8, "Ac 6d": 3, "Ac 5f": 3, "the rest": 3}, "shares_within_0.3_eV_of_the_conduction_band_bottom_percent": {"Bi 6p": 58, "Se 4p": 19, "Ac 5f": 2, "Ac 6d": 1, "the rest": 19}, "shares_of_the_highest_filled_state_percent": {"Se 4p": 81, "Bi 6s": 12, "Ac 5f": 4, "the rest": 3}, "shares_of_the_lowest_empty_state_percent": {"Bi 6p": 59, "Se 4p": 16, "Ac 5f": 4, "the rest": 21}}, "ground_state": {"method": "r²SCAN+rVV10", "program": "our DFT code", "energy_above_hull_meV_per_atom": 11, "magnetic_order": "none"}, "notes_on_the_results": {"notes": ["Part of Bi 6p lies far down, among the s bands, which pull its lower mark down to −8.8 eV, and can pull its centre too, which comes out at −2.95 eV, so neither is given as a value.", "Part of Ac 6d lies far down, among the s bands, which pull its lower mark down to −11.5 eV, and can pull its centre too, which comes out at −3.00 eV, so neither is given as a value.", "The highest energy at which Cs 5p holds most of the states is −7.59 eV, and the next band begins 4.30 eV above that."]}, "run_times": {"this_property": ["Our DFT code, r²SCAN+rVV10 single point with density of states (8 atoms, 72 k-points, 728-point k-mesh for the density of states): 46 s on 16 vCPUs (Intel Xeon)."]}}